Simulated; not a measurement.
{"formula": "Sc3In", "space_group": "Pm-3m", "property": "dilute substitutional solute", "of": {"solute": "Cu"}, "method": {"name": "r²SCAN supercell, relaxed in a fixed cell and corrected for its strain", "program": "dft", "known_error": "In pure non-magnetic metals, plain r²SCAN missed 22 measured heats of solution by 0.13 eV on average and up to 0.5, 32 changes of volume by 0.6 Å³ and up to 3.8, with transition metals' the worst, and 18 bindings with a vacancy by 0.07 eV and up to 0.2, and all three heats at saturation were 0.3 to 0.7 eV too high; no compound was checked; no magnet was checked in this functional."}, "notes": ["One atom of Cu took the place of one of In or Sc in a ferromagnetic supercell of 48 atoms that repeats every 11.1 Å, and the atoms were relaxed in the fixed cell. Each of two unlike sites was calculated.", "The remaining notes are on the crystal's structure and ground state.", "A real form can lie above another if it is made at high pressure or temperature. DFT can also misrank two forms, as r²SCAN puts rutile above anatase, and hcp Co above bcc.", "r²SCAN can give a metal moments that are too large, or that the real one lacks, and can choose the wrong order."], "values": {"replaces": "In", "heat_of_solution_from_its_element_eV": 0.38, "chemical_potential_of_the_replaced_atom_for_that_heat_from_its_element_eV": -1.46, "heat_of_solution_at_saturation_eV": 1.0, "change_of_volume_Å3_per_solute_atom": -10.9}, "structure": {"cell": {"a": 4.525}, "sites": [["Sc", "3c", 0, 0.5, 0.5], ["In", "1a", 0, 0, 0]], "relaxed_in": "r²SCAN", "starting_structure": "a calculated one from the Materials Project"}, "ground_state": {"method": "r²SCAN", "program": "dft", "energy_above_hull_meV_per_atom": 17, "magnetic_order": "ferromagnetic"}, "notes_on_the_results": {"notes": ["Its heat of solution on In is 0.38 eV, counted from fcc Cu (space group Fm-3m). That is for the growth of the host that favours the solute most, with a chemical potential, counted from the element at 0 K, of −1.46 eV for In, in equilibrium with elemental Sc. The heat would be 0.82 eV on Sc, in the growth that favours each. So those differences needn't be site preferences. The Cu prefers the site of In to that of Sc by 0.46 eV where the host is grown poorest in In, and the site of In to that of Sc by 0.36 eV where it is poorest in Sc. At saturation the heat on In is 1.00 eV, with chemical potentials, counted from the elements at 0 K, of −0.62 eV for Cu and −1.46 eV for In, in equilibrium with elemental Sc and solid Sc₂Cu (structure by analogy). That heat depends on how stable solid Sc₂Cu really is, for which only a predicted structure was used. The higher the heat at saturation, the less dissolves.", "With the Cu on In, relaxing moves the nearest atoms: 12 Sc by 0.04 Å inwards on average. The Cu stays on the site, and as nearest neighbours has 12 Sc at 3.16 Å. By the cell's stress and the host's bulk modulus, each atom of Cu would shrink the crystal by 10.9 Å³, or 47% of a mean atom's volume. For the fixed cell's strain, 0.01 eV has been taken off its energy there. The Cu has next to no moment. It changes the crystal's net moment by −1.72 μB.", "On Sc the Cu would change the volume by −11.8 Å³, and has 8 Sc at 3.06 Å and 4 In at 3.27 Å.", "No site between the atoms was calculated. Each cell was relaxed again after the Cu had been pushed 0.3 Å off its place, so that no symmetry could hold it. That gained no more than 0.02 eV. A lower form may still have been missed. Zero-point motion and the entropy of vibrations are left out.", "The remaining notes are on the crystal's structure and ground state.", "The crystal lies 17 meV per atom above another structure of this formula, a measured one (COD 2310365) in space group P6_3/mmc."]}, "run_times": {"this_property": ["Choice of a supercell: 4 s on 16 vCPUs (AMD EPYC).", "r²SCAN single point (4 atoms, 1,620 k-points, spin-polarised): 1.9 min on 4 vCPUs (Intel Xeon 6975P-C).", "r²SCAN single point, 8 runs (spin-polarised): from 30 s (4 atoms, 1,620 k-points) to 9.4 min (48 atoms, 135 k-points) on 16 vCPUs, summing to 18 min.", "r²SCAN relaxation in a fixed cell, 6 runs (48 atoms, 20 k-points, spin-polarised): from 41 s (3 steps) to 4.0 min (6 steps) on 16 vCPUs, summing to 11 min.", "Together these used 7.8 vCPU-hours.", "Its runs, timed or not, include those on the perfect crystal, but not any shared ones behind its elements' energies and its competing phases."]}}